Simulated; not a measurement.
{"formula": "HgMn2SnCl8", "space_group": "P2/m", "property": "Bader charges", "method": {"name": "r²SCAN+U+rVV10 (U = 1.7 eV on Mn), with Bader's analysis of the density", "program": "our DFT code", "known_error": "In our tests on over 100 crystals, our DFT code's and VASP's mean charges of an element differed by 0.01 e in the median, and by about 0.3 e at most, in perchlorates, where our DFT code's match a calculation with all the electrons."}, "notes": ["Sites are numbered by element in the order of the structure's list, and are given only where an element's atoms differ by 0.05 e or more.", "A Bader charge is not an oxidation state: in a salt it's usually smaller, and in an alloy it also counts how the atoms share the space.", "Our own script averages the atoms' charges, and gives any maximum of the density on a bond between two like atoms of a non-metal or metalloid to those atoms.", "The values leave out spin–orbit coupling.", "The remaining notes are on the crystal's structure and ground state.", "In our tests on five chlorides and bromides, the gap in r²SCAN with a U was up to 1.5 eV too narrow.", "r²SCAN+U+rVV10 can choose the wrong magnetic order, or give one to a crystal that really has none."], "structure": {"cell": {"a": 6.023, "b": 7.757, "c": 6.373, "beta": 90.37}, "sites": [["Hg", "1a", 0, 0, 0], ["Mn", "2l", 0.5, 0.2439, 0.5], ["Sn", "1b", 0, 0.5, 0], ["Cl", "2m", 0.2653, 0, 0.6481], ["Cl", "2n", 0.2752, 0.5, 0.6404], ["Cl", "4o", 0.2615, 0.2372, 0.1694]], "relaxed_in": "r²SCAN+U+rVV10 (U = 1.7 eV on Mn)", "starting_structure": "a calculated one from the Alexandria database"}, "values": {"mean_charges_e": {"Hg": 0.97, "Mn": 1.47, "Sn": 1.37, "Cl": -0.66}, "charges_of_unlike_sites_e": {"Cl1": -0.67, "Cl2": -0.72, "Cl3": -0.63}, "mean_basin_volumes_Å3": {"Hg": 19.8, "Mn": 11.6, "Sn": 21.4, "Cl": 29.1}}, "ground_state": {"method": "r²SCAN+U+rVV10", "program": "our DFT code", "energy_above_hull_meV_per_atom": 71, "magnetic_order": "antiferromagnetic"}, "run_times": {"this_property": ["Our DFT code, r²SCAN+U+rVV10 single point with Bader charges (24 atoms, 75 k-points, spin-polarised): 44 s on 16 vCPUs (Intel Xeon)."]}}